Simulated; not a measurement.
{"subject": "Diffusion of Y along the Σ5 (210)[001] symmetric tilt boundary of Ir (fcc)", "series": ["Solutes and the host's own atoms diffusing along the Σ5 (210)[001] symmetric tilt boundary of Ir (fcc), in which the moving element changes", "Diffusion of Y along grain boundaries of Ir (fcc), in which the boundary changes", "Diffusion of Y along the Σ5 (210)[001] symmetric tilt boundary of metals, in which the host changes"], "method": "Plane-wave PAW r²SCAN, at a cutoff of 570 eV, with no spin–orbit coupling, zero-point energy, tunnelling or entropy. The periodic cell has 150 sites and one defect, 8.6 Å from its images. Its size is fixed, as are the atoms at its second boundary, 13.3 Å away. The perfect crystal's cell has 108 sites, and meshes that are about as dense. A learned potential proposed the defect's forms and the hops between them, some of several atoms at once, within about 4.5 Å of the boundary. An optimiser of ours then relaxed on r²SCAN's forces the forms that might be lowest, and the forms and saddles of the lowest routes, aiming at 0.03 eV/Å, on 5 k-points and with a Gaussian smearing of 0.25 eV. Those runs had no spin. It passed by those of the host's hops that the potential, corrected by the case's DFT results, put about 0.3 eV or more under their route's top. Hops in which atoms pass from site to site in a ring round the cell were left out. Each relaxed hop was traced from end to end, in steps that move no atom by more than about 1 Å, so a short one may have no points but its ends and its top. No frequencies were calculated. Each energy is a single point on 25 k-points, with a search for lower electronic states, extrapolated from a smearing of 0.15 eV. There the program solves a few k-points and interpolates to the rest, and the search's trials take a coarser mesh. The other methods are such single points on r²SCAN's deciding structures, on 25 k-points, scaled to their own volume of Ir: PBEsol (330 eV, lengths × 0.9959) and RPBE (330 eV, lengths × 1.011). Lengths, charges and moments are r²SCAN's. A route is a chain of hops that carries Y on without end, at least partly along the named direction, and its migration barrier is its highest point over that defect's lowest form. A guest and its vacancy or extra atom travel together, within about half the cell's width, so routes on which they part are left out. Each activation energy counts from the lowest state in its own cell, so where the boundary binds the mover it can have a higher one than the crystal and still carry more. An activation energy adds the cost of forming that defect from the lowest state of Y in the same cell, with the host's atoms taken from or given to the perfect crystal.", "known_errors": "In random cases without a gap, a second search, twice as hard and on another potential, changed the easiest direction's value by 0.03 eV on average (2% of the mean value), and by over 0.1 eV in 4 of 32, and the other direction's by 0.02 eV on average (1% of the mean value), and by over 0.1 eV in 3 of 32. In tests, mostly of metals' grain boundaries, a new search in a cell of about twice the area changed the easiest direction's value by 0.15 eV on average (8% of the mean value), and by over 0.1 eV in 7 of 12, and the other direction's by 0.13 eV on average (6% of the mean value), and by over 0.1 eV in 3 of 11. One ordered boundary or interface at 0 K isn't a real one, which is more disordered and has many routes.", "lab_check": "This sort missed its lab check, of activation energies in metals. Differences between guests in one metal were off by 0.41 eV, or 148% of their measured size. Differences between metals' self-diffusion were off by 0.50 eV, or 54% of their measured size. Most guests' measurements are of the triple product, which includes segregation, and were compared with the route's top over the guest in the perfect crystal. The median of three of our higher-energy boundaries stood for a polycrystal. Each was taken in its easiest direction, though a real polycrystal needs the harder ones too.", "clean_boundary": {"method": "r²SCAN", "crystal": "fcc", "sigma": 5, "disorientation_deg": 36.87, "energy_J_m2": 1.634, "excess_volume_A": 0.4, "work_of_separation_J_m2": 5.07, "roomiest_hole_radius_A": 2.25, "roomiest_hole_radius_in_the_bulk_A": 1.92, "repeat_in_coincidence_cells": 1, "found_by": "A search of 5,099 trials on interatomic potentials, ranked by the learned PET-MAD, varied the grains' slide, the boundary's number of atoms and its repeat, at the crystal's composition. r²SCAN relaxed the lowest candidates, and this is the lowest of those that ended soundly, or the simplest that ties with it."}, "in_the_perfect_crystal": [{"defect": "Y on a site", "searched": {"PET-MAD": {"starts": 5, "forms": 1}, "r²SCAN": {"forms": 1}}, "forms": [{"form": "A", "Y": {"neighbours_A": {"Ir": [2.78, 2.78, 2.78, 2.78, 2.78, 2.78, 2.78, 2.78, 2.78, 2.78, 2.78, 2.78]}, "next_atom_beyond_those_A": 3.82, "Voronoi_volume_A3": 15.2, "from_the_nearest_Ir_site_A": 0.0, "Bader_charge_e": 1.62}, "over_the_lowest_form_eV": {"r²SCAN": 0.0}}], "lowest_form_over_the_lowest_state_of_Y_here_eV": {"r²SCAN": 0.0, "PBEsol": 0.0, "RPBE": 0.0}}, {"defect": "Y in place of Ir, with one Ir vacancy", "searched": {"PET-MAD": {"starts": 20, "forms": 5, "paths": 14}, "r²SCAN": {"forms": 2, "paths": 2}}, "forms": [{"form": "A", "Y": {"neighbours_A": {"Ir": [2.71, 2.71, 2.71, 2.71, 2.79, 2.79, 2.9, 2.9, 2.9, 2.9, 3.0]}, "next_atom_beyond_those_A": 3.58, "Voronoi_volume_A3": 17.3, "from_the_nearest_Ir_site_A": 0.29, "Bader_charge_e": 1.67}, "emptiest_Ir_site_before_it_was_emptied": {"neighbours_A": {"Ir": [2.72, 2.72, 2.72, 2.72, 2.72, 2.72, 2.72, 2.72, 2.72, 2.72, 2.72, 2.72]}, "next_atom_beyond_those_A": 3.84, "Voronoi_volume_A3": 14.2}, "nearest_atom_to_that_site_now_A": 2.43, "Y_to_that_A": 2.43, "over_the_lowest_form_eV": {"r²SCAN": 0.0}}, {"form": "B", "Y": {"neighbours_A": {"Ir": [2.78, 2.78, 2.78, 2.78, 2.78, 2.79, 2.79, 2.79, 2.79, 2.79, 2.8, 2.8]}, "next_atom_beyond_those_A": 3.82, "Voronoi_volume_A3": 15.3, "from_the_nearest_Ir_site_A": 0.02, "Bader_charge_e": 1.63}, "emptiest_Ir_site_before_it_was_emptied": {"neighbours_A": {"Ir": [2.72, 2.72, 2.72, 2.72, 2.72, 2.72, 2.72, 2.72, 2.72, 2.72, 2.72, 2.72]}, "next_atom_beyond_those_A": 3.84, "Voronoi_volume_A3": 14.2}, "nearest_atom_to_that_site_now_A": 2.63, "Y_to_that_A": 4.69, "over_the_lowest_form_eV": {"r²SCAN": 0.52}}], "lowest_form_over_the_lowest_state_of_Y_here_eV": {"r²SCAN": 1.2, "PBEsol": 1.44, "RPBE": 1.13}, "main_hops": [{"hop": 1, "between_forms": ["A", "A"], "atoms_that_move_A": [["Y", 2.14]], "Y_at_the_top": {"neighbours_A": {"Ir": [2.57, 2.57, 2.57, 2.57]}, "next_atom_beyond_those_A": 3.03, "Voronoi_volume_A3": 18.9, "Bader_charge_e": 1.68}, "top_over_its_two_ends_eV": {"r²SCAN": [0.85, 0.85]}, "top_over_the_lowest_form_eV": {"r²SCAN": 0.85}}, {"hop": 2, "between_forms": ["A", "B"], "atoms_that_move_A": [["Ir", 2.6]], "Ir_at_the_top": {"neighbours_A": {"Ir": [2.47, 2.48, 2.5, 2.52]}, "next_atom_beyond_those_A": 2.83, "Voronoi_volume_A3": 17.8, "Bader_charge_e": 0.0}, "top_over_its_two_ends_eV": {"r²SCAN": [2.49, 1.97]}, "top_over_the_lowest_form_eV": {"r²SCAN": 2.49}}], "lowest_route_in_any_direction": {"hops_in_a_repeat": 7, "repeat_A": 2.72, "highest_hop": 2, "migration_barrier_eV": {"r²SCAN": 2.49, "PBEsol": 2.62, "RPBE": 2.33}}}, {"defect": "Y as an interstitial, or on a site beside an interstitial Ir atom", "not_calculated": "The learned potential put this defect's forms, and any routes that it found, over 1 eV above another's."}], "at_the_boundary": [{"defect": "Y on a site", "searched": {"PET-MAD": {"starts": 26, "forms": 10}, "r²SCAN": {"forms": 1}}, "forms": [{"form": "A", "Y": {"height_A": 0.03, "neighbours_A": {"Ir": [2.91, 2.91, 2.91, 2.91, 2.91, 2.91, 2.91, 2.91, 2.92, 2.92, 2.94, 2.94]}, "next_atom_beyond_those_A": 3.8, "Voronoi_volume_A3": 18.2, "from_the_nearest_Ir_site_A": 0.03, "Bader_charge_e": 1.74}, "over_the_lowest_form_eV": {"r²SCAN": 0.0}}], "lowest_form_over_the_lowest_state_of_Y_here_eV": {"r²SCAN": 0.6, "PBEsol": 0.49, "RPBE": 0.52}}, {"defect": "Y in place of Ir, with one Ir vacancy", "searched": {"PET-MAD": {"starts": 224, "forms": 225, "paths": 923}, "r²SCAN": {"forms": 17, "paths": 12, "further_tops_looked_at": 18}}, "forms": [{"form": "A", "Y": {"height_A": 0.03, "neighbours_A": {"Ir": [2.83, 2.85, 2.85]}, "next_atom_beyond_those_A": 3.18, "Voronoi_volume_A3": 21.7, "from_the_nearest_Ir_site_A": 1.2, "Bader_charge_e": 1.85}, "emptiest_Ir_site_before_it_was_emptied": {"height_A": 1.17, "neighbours_A": {"Ir": [2.41, 2.62, 2.62, 2.62, 2.64, 2.69, 2.69, 2.83, 2.85, 2.85]}, "next_atom_beyond_those_A": 3.68, "Voronoi_volume_A3": 14.9}, "nearest_atom_to_that_site_now_A": 1.2, "Y_to_that_A": 1.2, "over_the_lowest_form_eV": {"r²SCAN": 0.0}}, {"form": "B", "Y": {"height_A": 1.11, "neighbours_A": {"Ir": [2.69, 2.79, 2.82, 2.93, 2.94, 3.03, 3.11, 3.15, 3.15, 3.28, 3.36]}, "next_atom_beyond_those_A": 3.46, "Voronoi_volume_A3": 21.0, "from_the_nearest_Ir_site_A": 0.84, "Bader_charge_e": 1.8}, "emptiest_Ir_site_before_it_was_emptied": {"height_A": 0.02, "neighbours_A": {"Ir": [2.8, 2.8, 2.8, 2.8, 2.81, 2.83, 2.85, 2.85, 2.87, 2.87, 2.92, 2.94]}, "next_atom_beyond_those_A": 3.84, "Voronoi_volume_A3": 16.9}, "nearest_atom_to_that_site_now_A": 2.1, "Y_to_that_A": 2.1, "over_the_lowest_form_eV": {"r²SCAN": 1.81}}, {"form": "C", "Y": {"height_A": 0.05, "neighbours_A": {"Ir": [2.9, 2.9, 2.91, 2.91, 2.91, 2.91, 2.92, 2.92, 2.93, 2.93, 2.94, 2.96]}, "next_atom_beyond_those_A": 3.8, "Voronoi_volume_A3": 18.3, "from_the_nearest_Ir_site_A": 0.06, "Bader_charge_e": 1.74}, "emptiest_Ir_site_before_it_was_emptied": {"height_A": 2.81, "neighbours_A": {"Ir": [2.62, 2.62, 2.71, 2.71, 2.71, 2.72, 2.73, 2.74, 2.74, 2.74, 2.74, 2.94]}, "next_atom_beyond_those_A": 3.82, "Voronoi_volume_A3": 14.3}, "nearest_atom_to_that_site_now_A": 2.34, "Y_to_that_A": 4.81, "over_the_lowest_form_eV": {"r²SCAN": 2.06}}, {"form": "D", "Y": {"height_A": 1.59, "neighbours_A": {"Ir": [2.78, 2.79, 2.8, 2.88, 2.89, 2.92, 2.93, 2.96, 3.05, 3.09, 3.4]}, "next_atom_beyond_those_A": 3.61, "Voronoi_volume_A3": 19.5, "from_the_nearest_Ir_site_A": 0.34, "Bader_charge_e": 1.75}, "emptiest_Ir_site_before_it_was_emptied": {"height_A": 2.81, "neighbours_A": {"Ir": [2.62, 2.62, 2.71, 2.71, 2.71, 2.72, 2.73, 2.74, 2.74, 2.74, 2.74, 2.94]}, "next_atom_beyond_those_A": 3.82, "Voronoi_volume_A3": 14.3}, "nearest_atom_to_that_site_now_A": 2.45, "Y_to_that_A": 2.73, "over_the_lowest_form_eV": {"r²SCAN": 2.49}}, {"form": "E", "Y": {"height_A": 1.4, "neighbours_A": {"Ir": [2.74, 2.77, 2.78, 2.82, 2.82, 2.91, 2.96, 2.98, 3.08, 3.1, 3.2, 3.22, 3.43]}, "next_atom_beyond_those_A": 3.5, "Voronoi_volume_A3": 17.9, "from_the_nearest_Ir_site_A": 0.52, "Bader_charge_e": 1.72}, "emptiest_Ir_site_before_it_was_emptied": {"height_A": 1.9, "neighbours_A": {"Ir": [2.63, 2.69, 2.69, 2.73, 2.74, 2.74, 2.75, 2.77, 2.77, 2.8, 2.8]}, "next_atom_beyond_those_A": 3.74, "Voronoi_volume_A3": 15.5}, "nearest_atom_to_that_site_now_A": 2.47, "Y_to_that_A": 3.86, "over_the_lowest_form_eV": {"r²SCAN": 2.86}}, {"form": "F", "Y": {"height_A": 2.02, "neighbours_A": {"Ir": [2.68, 2.78, 2.81, 2.92, 2.95, 2.98, 3.04, 3.06, 3.25, 3.36]}, "next_atom_beyond_those_A": 3.56, "Voronoi_volume_A3": 20.7, "from_the_nearest_Ir_site_A": 1.31, "Bader_charge_e": 1.78}, "emptiest_Ir_site_before_it_was_emptied": {"height_A": 1.9, "neighbours_A": {"Ir": [2.63, 2.69, 2.69, 2.73, 2.74, 2.74, 2.75, 2.77, 2.77, 2.8, 2.8]}, "next_atom_beyond_those_A": 3.74, "Voronoi_volume_A3": 15.5}, "nearest_atom_to_that_site_now_A": 1.68, "Y_to_that_A": 1.72, "host_atoms_well_off_their_sites": 1, "over_the_lowest_form_eV": {"r²SCAN": 2.94}}, {"form": "G", "Y": {"height_A": 2.47, "neighbours_A": {"Ir": [2.74, 2.81, 2.82, 2.83, 2.85, 2.87, 2.9, 2.95, 2.97, 3.05, 3.08, 3.14, 3.14, 3.43]}, "next_atom_beyond_those_A": 4.06, "Voronoi_volume_A3": 17.3, "from_the_nearest_Ir_site_A": 0.48, "Bader_charge_e": 1.73}, "emptiest_Ir_site_before_it_was_emptied": {"height_A": 0.02, "neighbours_A": {"Ir": [2.8, 2.8, 2.8, 2.8, 2.81, 2.83, 2.85, 2.85, 2.87, 2.87, 2.92, 2.94]}, "next_atom_beyond_those_A": 3.84, "Voronoi_volume_A3": 16.9}, "nearest_atom_to_that_site_now_A": 1.63, "Y_to_that_A": 4.38, "host_atoms_well_off_their_sites": 1, "over_the_lowest_form_eV": {"r²SCAN": 3.68}}], "lowest_form_over_the_lowest_state_of_Y_here_eV": {"r²SCAN": 0.0, "PBEsol": 0.0, "RPBE": 0.0}, "main_hops": [{"hop": 1, "between_forms": ["B", "C"], "atoms_that_move_A": [["Ir", 2.56], ["Y", 2.11]], "Y_at_the_top": {"height_A": 0.19, "neighbours_A": {"Ir": [2.85, 2.86, 2.89, 2.9, 2.9, 2.92, 2.95, 3.06, 3.07, 3.08, 3.08, 3.33]}, "next_atom_beyond_those_A": 3.76, "Voronoi_volume_A3": 19.8, "Bader_charge_e": 1.78}, "top_over_its_two_ends_eV": {"r²SCAN": [1.5, 1.24]}, "top_over_the_lowest_form_eV": {"r²SCAN": 3.31}}, {"hop": 2, "between_forms": ["B", "E"], "atoms_that_move_A": [["Ir", 3.02]], "Ir_at_the_top": {"height_A": 0.33, "neighbours_A": {"Ir": [2.51, 2.59, 2.71, 2.73, 2.79, 2.79, 3.03], "Y": [2.85]}, "next_atom_beyond_those_A": 3.38, "Voronoi_volume_A3": 19.2, "Bader_charge_e": -0.14}, "top_over_its_two_ends_eV": {"r²SCAN": [1.58, 0.53]}, "top_over_the_lowest_form_eV": {"r²SCAN": 3.39}}, {"hop": 3, "between_forms": ["one that isn't listed", "C"], "atoms_that_move_A": [["Ir", 2.24]], "Ir_at_the_top": {"height_A": 1.83, "neighbours_A": {"Ir": [2.49, 2.52, 2.52, 2.61, 2.65]}, "next_atom_beyond_those_A": 3.05, "Voronoi_volume_A3": 17.9, "Bader_charge_e": -0.01}, "top_over_the_lowest_form_eV": {"r²SCAN": 3.39}}, {"hop": 4, "between_forms": ["G", "D"], "atoms_that_move_A": [["Y", 2.3], ["Ir", 1.83]], "Y_at_the_top": {"height_A": 2.39, "neighbours_A": {"Ir": [2.71, 2.76, 2.78, 2.8, 2.87, 2.87, 2.91, 3.0, 3.18, 3.22, 3.28, 3.33, 3.35, 3.37]}, "next_atom_beyond_those_A": 4.01, "Voronoi_volume_A3": 18.5, "Bader_charge_e": 1.74}, "top_over_its_two_ends_eV": {"r²SCAN": [0.29, 1.49]}, "top_over_the_lowest_form_eV": {"r²SCAN": 3.98}}, {"hop": 5, "between_forms": ["one that isn't listed", "one that isn't listed"], "atoms_that_move_A": [["Ir", 1.66]], "Ir_at_the_top": {"height_A": 0.92, "neighbours_A": {"Ir": [2.57, 2.6, 2.65, 2.75, 2.78, 2.98, 3.2], "Y": [3.13]}, "next_atom_beyond_those_A": 3.26, "Voronoi_volume_A3": 20.0, "Bader_charge_e": -0.06}, "top_over_the_lowest_form_eV": {"r²SCAN": 4.47}}, {"hop": 6, "between_forms": ["G", "F"], "atoms_that_move_A": [["Ir", 2.95], ["Ir", 1.38], ["Y", 0.85]], "Y_at_the_top": {"height_A": 2.31, "neighbours_A": {"Ir": [2.81, 2.81, 2.84, 2.84, 2.91, 2.95, 2.97, 2.98, 3.01, 3.15, 3.23, 3.29, 3.29, 3.37]}, "next_atom_beyond_those_A": 3.78, "Voronoi_volume_A3": 18.6, "Bader_charge_e": 1.76}, "top_over_its_two_ends_eV": {"r²SCAN": [0.79, 1.54]}, "top_over_the_lowest_form_eV": {"r²SCAN": 4.48}}], "lowest_route_along_[001]": {"hops_in_a_repeat": 18, "repeat_A": {"[001]": 3.85, "[1-20]": 0.0}, "highest_hop": 3, "migration_barrier_eV": {"r²SCAN": 3.39, "PBEsol": 3.56, "RPBE": 3.12}}, "lowest_route_along_[1-20]": {"hops_in_a_repeat": 14, "repeat_A": {"[001]": 1.92, "[1-20]": 4.3}, "highest_hop": 6, "migration_barrier_eV": {"r²SCAN": 4.48, "PBEsol": 4.73, "RPBE": 4.13}}}, {"defect": "Y as an interstitial, or on a site beside an interstitial Ir atom", "not_calculated": "The learned potential put this defect's forms, and any routes that it found, over 1 eV above another's."}], "result": {"in the perfect crystal": {"carried_in_r²SCAN_by": "Y in place of Ir, with one Ir vacancy", "activation_energy_eV": {"r²SCAN": 3.69, "PBEsol": 4.06, "RPBE": 3.46}}, "along [001]": {"carried_in_r²SCAN_by": "Y in place of Ir, with one Ir vacancy", "activation_energy_eV": {"r²SCAN": 3.39, "PBEsol": 3.56, "RPBE": 3.12}}, "along [1-20]": {"carried_in_r²SCAN_by": "Y in place of Ir, with one Ir vacancy", "activation_energy_eV": {"r²SCAN": 4.48, "PBEsol": 4.73, "RPBE": 4.13}}, "segregation_energy_eV_negative_if_bound": {"r²SCAN": -2.59, "PBEsol": -2.48, "RPBE": -2.42}, "easiest_top_over_the_lowest_state_in_the_perfect_crystal_eV": {"r²SCAN": 0.8, "PBEsol": 1.08, "RPBE": 0.69}, "easiest_direction_less_the_perfect_crystal_eV": {"r²SCAN": -0.3, "PBEsol": -0.5, "RPBE": -0.34}, "agreement": "The methods agree on the sign. In r²SCAN, PBEsol and RPBE the activation energy is lower along the boundary. They span 0.20 eV, or 40% of the largest.", "with_the_segregation_energy_counted": {"about": "That difference plus the segregation energy is the change in the activation energy of the flux of Y, while it's dilute and in equilibrium with the perfect crystal. A strongly bound one soon fills its sites, and then gains less.", "easiest_direction_less_the_perfect_crystal_eV": {"r²SCAN": -2.89, "PBEsol": -2.98, "RPBE": -2.77}, "agreement": "The methods agree on the sign. In r²SCAN, PBEsol and RPBE that flux has a lower activation energy along the boundary. They span 0.21 eV, or 7% of the largest."}, "log10_rates": {"about": "The common logarithm of (kT/h) exp(−E/kT), per second, with that activation energy as E. The prefactor is assumed, and entropies and correlation are left out, so it may be off by a few powers of ten.", "at_100_C": {"easiest direction": {"r²SCAN": -32.9, "PBEsol": -35.2, "RPBE": -29.2, "spread": 6.0}, "perfect crystal": {"r²SCAN": -36.9, "PBEsol": -41.9, "RPBE": -33.8, "spread": 8.1}}, "at_400_C": {"easiest direction": {"r²SCAN": -12.2, "PBEsol": -13.5, "RPBE": -10.2, "spread": 3.3}, "perfect crystal": {"r²SCAN": -14.5, "PBEsol": -17.2, "RPBE": -12.8, "spread": 4.4}}}}, "structures": {"of": "Y in place of Ir, with one Ir vacancy, at the boundary, relaxed in r²SCAN", "cell_A": [[9.6125, 4.2988, 0.0], [0.0, 8.5976, 0.0], [0.0, 0.0, 26.6006]], "boundary_at_z_A": 13.3, "symbols": "Ir Ir Ir Ir Ir Ir Ir Ir Ir Ir Ir Ir Ir Ir Ir Ir Ir Ir Ir Ir Ir Ir Ir Ir Ir Ir Ir Ir Ir Ir Ir Ir Ir Ir Ir Ir Ir Ir Ir Ir Ir Ir Ir Ir Ir Ir Ir Ir Ir Ir Ir Ir Ir Ir Ir Ir Ir Ir Ir Ir Ir Ir Ir Ir Ir Ir Ir Ir Ir Ir Ir Ir Ir Ir Ir Ir Ir Ir Ir Ir Ir Ir Ir Ir Ir Ir Ir Ir Ir Ir Ir Ir Ir Ir Ir Ir Ir Ir Ir Ir Ir Ir Ir Ir Ir Ir Ir Ir Ir Ir Ir Ir Ir Ir Ir Ir Ir Ir Ir Ir Ir Ir Ir Ir Ir Ir Ir Ir Ir Ir Ir Ir Ir Ir Ir Ir Ir Ir Ir Ir Ir Ir Ir Ir Ir Ir Ir Ir Y", "lowest_form_A": [[3.84, 0.48, 1.17], [3.84, 3.02, 1.84], [3.84, 3.0, 24.7], [3.84, 0.45, 25.37], [1.92, 2.21, 26.58], [5.77, 4.78, 1.17], [5.77, 7.32, 1.84], [5.77, 7.3, 24.7], [5.77, 4.75, 25.37], [3.84, 6.51, 26.58], [7.69, 9.08, 1.17], [7.69, 11.62, 1.84], [7.69, 11.59, 24.7], [7.69, 9.05, 25.37], [5.77, 10.81, 26.58], [9.61, 4.78, 1.17], [9.61, 7.32, 1.84], [9.61, 7.3, 24.7], [9.61, 4.75, 25.37], [7.69, 6.51, 26.58], [11.54, 9.08, 1.17], [11.54, 11.62, 1.84], [11.54, 11.59, 24.7], [11.54, 9.05, 25.37], [9.61, 10.81, 26.58], [1.92, 1.3, 2.76], [1.92, 3.86, 3.65], [3.84, 2.16, 4.46], [1.92, 0.44, 5.34], [1.92, 3.02, 6.26], [3.84, 1.31, 7.02], [3.84, 3.88, 7.95], [1.92, 2.19, 8.85], [3.84, 0.48, 9.61], [3.79, 3.02, 10.6], [1.92, 1.3, 11.39], [4.04, 1.96, 13.27], [1.92, 1.29, 15.15], [3.79, 3.01, 15.94], [3.84, 0.46, 16.93], [1.92, 2.17, 17.69], [3.84, 3.87, 18.6], [3.84, 1.29, 19.52], [1.92, 3.0, 20.28], [1.92, 0.42, 21.2], [3.84, 2.14, 22.08], [1.92, 3.83, 22.89], [1.92, 1.27, 23.78], [3.84, 5.6, 2.76], [3.84, 8.15, 3.65], [5.77, 6.46, 4.46], [3.85, 4.73, 5.34], [3.85, 7.31, 6.24], [5.78, 5.61, 7.04], [5.77, 8.19, 7.92], [3.84, 6.46, 8.81], [5.75, 4.75, 9.6], [5.78, 7.33, 10.48], [3.87, 5.61, 11.4], [3.88, 8.15, 12.05], [5.78, 6.39, 13.27], [3.89, 8.14, 14.49], [3.87, 5.6, 15.14], [5.78, 7.32, 16.06], [5.75, 4.74, 16.93], [3.84, 6.44, 17.73], [5.77, 8.17, 18.62], [5.78, 5.59, 19.5], [3.85, 7.29, 20.3], [3.85, 4.71, 21.2], [5.77, 6.43, 22.08], [3.84, 8.13, 22.89], [3.84, 5.57, 23.78], [5.77, 9.9, 2.75], [5.77, 12.46, 3.65], [7.69, 10.76, 4.46], [5.76, 9.03, 5.33], [5.76, 11.62, 6.23], [7.68, 9.91, 7.04], [7.69, 12.49, 7.92], [5.76, 10.76, 8.78], [7.7, 9.05, 9.6], [7.68, 11.63, 10.48], [5.79, 9.9, 11.37], [5.76, 12.43, 12.06], [7.68, 10.69, 13.27], [5.76, 12.42, 14.48], [5.79, 9.89, 15.17], [7.68, 11.62, 16.06], [7.7, 9.04, 16.93], [5.76, 10.75, 17.76], [7.69, 12.47, 18.62], [7.68, 9.89, 19.5], [5.76, 11.6, 20.31], [5.76, 9.01, 21.21], [7.69, 10.73, 22.08], [5.77, 12.44, 22.89], [5.77, 9.88, 23.79], [7.69, 5.6, 2.75], [7.69, 8.16, 3.65], [9.61, 6.46, 4.46], [7.69, 4.73, 5.34], [7.7, 7.32, 6.23], [9.62, 5.61, 7.02], [9.62, 8.18, 7.95], [7.7, 6.46, 8.78], [9.62, 4.77, 9.61], [9.67, 7.32, 10.6], [7.66, 5.6, 11.37], [7.7, 8.14, 12.06], [9.42, 6.26, 13.27], [7.7, 8.12, 14.48], [7.67, 5.59, 15.17], [9.67, 7.31, 15.94], [9.62, 4.76, 16.93], [7.7, 6.45, 17.76], [9.62, 8.17, 18.6], [9.62, 5.59, 19.52], [7.7, 7.3, 20.31], [7.69, 4.71, 21.2], [9.61, 6.44, 22.08], [7.69, 8.14, 22.89], [7.69, 5.58, 23.79], [9.61, 9.9, 2.76], [9.61, 12.46, 3.65], [11.54, 10.75, 4.48], [9.61, 9.03, 5.35], [9.61, 11.61, 6.24], [11.54, 9.9, 7.05], [11.54, 12.49, 7.93], [9.62, 10.76, 8.81], [11.54, 9.05, 9.7], [11.53, 11.58, 10.54], [9.58, 9.91, 11.4], [9.57, 12.45, 12.05], [11.54, 11.0, 13.26], [9.57, 12.44, 14.49], [9.59, 9.9, 15.14], [11.54, 11.57, 16.0], [11.54, 9.03, 16.84], [9.62, 10.74, 17.73], [11.54, 12.47, 18.61], [11.54, 9.88, 19.49], [9.61, 11.59, 20.3], [9.61, 9.01, 21.2], [11.54, 10.73, 22.06], [9.61, 12.43, 22.89], [9.61, 9.87, 23.78], [1.92, 3.87, 13.27]], "top_of_the_easiest_route_A": [[3.84, 0.48, 1.17], [3.84, 3.02, 1.84], [3.84, 3.0, 24.7], [3.84, 0.45, 25.37], [1.92, 2.21, 26.58], [5.77, 4.78, 1.17], [5.77, 7.32, 1.84], [5.77, 7.3, 24.7], [5.77, 4.75, 25.37], [3.84, 6.51, 26.58], [7.69, 9.08, 1.17], [7.69, 11.62, 1.84], [7.69, 11.59, 24.7], [7.69, 9.05, 25.37], [5.77, 10.81, 26.58], [9.61, 4.78, 1.17], [9.61, 7.32, 1.84], [9.61, 7.3, 24.7], [9.61, 4.75, 25.37], [7.69, 6.51, 26.58], [11.54, 9.08, 1.17], [11.54, 11.62, 1.84], [11.54, 11.59, 24.7], [11.54, 9.05, 25.37], [9.61, 10.81, 26.58], [1.93, 1.3, 2.75], [1.94, 3.86, 3.63], [3.86, 2.15, 4.44], [1.94, 0.43, 5.33], [1.96, 3.02, 6.22], [3.87, 1.31, 7.01], [3.89, 3.9, 7.88], [1.96, 2.18, 8.77], [3.92, 0.46, 9.59], [3.89, 3.03, 10.44], [2.03, 1.16, 11.2], [1.69, 3.92, 14.27], [1.86, 1.26, 15.23], [3.78, 3.03, 16.03], [3.8, 0.46, 16.92], [1.88, 2.15, 17.76], [3.8, 3.88, 18.65], [3.81, 1.29, 19.53], [1.89, 3.0, 20.32], [1.9, 0.41, 21.21], [3.82, 2.13, 22.1], [1.91, 3.83, 22.9], [1.91, 1.27, 23.79], [3.85, 5.6, 2.75], [3.86, 8.15, 3.64], [5.79, 6.46, 4.44], [3.88, 4.74, 5.33], [3.88, 7.31, 6.22], [5.81, 5.61, 7.0], [5.81, 8.17, 7.9], [3.9, 6.45, 8.79], [5.83, 4.76, 9.58], [5.86, 7.32, 10.5], [3.92, 5.55, 11.37], [3.93, 8.1, 12.05], [5.76, 6.38, 13.31], [3.8, 8.12, 14.47], [3.77, 5.52, 15.08], [5.71, 7.29, 16.04], [5.71, 4.74, 16.96], [3.79, 6.43, 17.74], [5.73, 8.16, 18.63], [5.74, 5.58, 19.53], [3.82, 7.29, 20.3], [3.82, 4.71, 21.21], [5.75, 6.43, 22.09], [3.83, 8.13, 22.89], [3.84, 5.57, 23.78], [5.77, 9.9, 2.75], [5.78, 12.46, 3.64], [7.7, 10.75, 4.45], [5.78, 9.03, 5.33], [5.8, 11.62, 6.21], [7.71, 9.9, 7.01], [7.73, 12.48, 7.9], [5.82, 10.76, 8.76], [7.75, 9.03, 9.57], [7.75, 11.62, 10.48], [5.85, 9.89, 11.34], [5.89, 12.5, 12.03], [7.62, 10.71, 13.3], [5.77, 12.45, 14.48], [5.74, 9.87, 15.2], [7.64, 11.59, 16.07], [7.66, 9.03, 16.96], [5.7, 10.75, 17.76], [7.65, 12.46, 18.64], [7.65, 9.88, 19.53], [5.74, 11.59, 20.32], [5.74, 9.01, 21.22], [7.67, 10.73, 22.09], [5.75, 12.43, 22.9], [5.76, 9.88, 23.79], [7.7, 5.6, 2.74], [7.71, 8.16, 3.63], [9.63, 6.46, 4.45], [7.72, 4.73, 5.32], [7.73, 7.32, 6.21], [9.65, 5.62, 7.01], [9.64, 8.19, 7.93], [7.77, 6.48, 8.76], [9.63, 4.77, 9.56], [10.3, 7.54, 11.47], [7.86, 5.68, 11.35], [7.82, 8.15, 12.04], [9.52, 6.3, 13.53], [7.62, 8.13, 14.46], [7.62, 5.59, 15.21], [9.56, 7.28, 16.04], [9.55, 4.73, 16.98], [7.65, 6.45, 17.78], [9.58, 8.17, 18.63], [9.58, 5.58, 19.54], [7.66, 7.29, 20.32], [7.66, 4.71, 21.22], [9.59, 6.43, 22.09], [7.68, 8.13, 22.9], [7.68, 5.58, 23.79], [9.62, 9.89, 2.77], [9.63, 12.46, 3.64], [11.56, 10.75, 4.47], [9.64, 9.03, 5.33], [9.64, 11.61, 6.23], [11.57, 9.9, 7.04], [11.58, 12.48, 7.92], [9.66, 10.75, 8.78], [11.56, 9.0, 9.65], [11.6, 11.54, 10.52], [9.63, 9.97, 11.37], [9.68, 12.5, 12.06], [11.54, 10.72, 13.26], [9.54, 12.42, 14.48], [9.51, 9.91, 15.15], [11.49, 11.59, 16.04], [11.48, 9.02, 16.87], [9.57, 10.74, 17.76], [11.5, 12.46, 18.63], [11.5, 9.88, 19.51], [9.58, 11.59, 20.31], [9.59, 9.01, 21.22], [11.52, 10.73, 22.08], [9.6, 12.43, 22.9], [9.6, 9.87, 23.79], [3.67, 2.29, 13.18]]}, "run_times": ["search for forms and paths on the learned potential PET-MAD, 16 runs (107 to 150 atoms): 2 to 2,715 s each on 8 vCPUs (AMD EPYC, Intel Xeon).", "search for forms and paths on the learned potential PET-MAD, 2 runs (149 to 151 atoms): 4,947 to 9,388 s each on 16 vCPUs (AMD EPYC, Intel Xeon).", "force constants on the learned potential PET-MAD, from which DFT's optimiser starts, 12 runs (149 to 150 atoms): 49 to 233 s each on 8 vCPUs (AMD EPYC, Intel Xeon).", "r²SCAN relaxations of forms, paths and saddles in the DFT code, 15 runs (149 to 150 atoms): 16 to 163 s each on one H100.", "r²SCAN single point, with a search for lower electronic states, in the DFT code, 19 runs (107 to 150 atoms): 41 to 92 s each on one H100.", "PBEsol stresses of the perfect crystal, for its lattice, in the DFT code (1 atoms): 5 s on 16 vCPUs (AMD EPYC).", "PBEsol single point, with a search for lower electronic states, in the DFT code, 6 runs (149 to 150 atoms): 24 to 31 s each on one H100.", "RPBE stresses of the perfect crystal, for its lattice, in the DFT code (1 atoms): 5 s on 16 vCPUs (AMD EPYC).", "RPBE single point, with a search for lower electronic states, in the DFT code, 6 runs (149 to 150 atoms): 26 to 44 s each on one H100.", "r²SCAN single point, with a search for lower electronic states, in the DFT code, 2 runs (108 to 150 atoms): 49 to 64 s each on one H200.", "PBEsol single point, with a search for lower electronic states, in the DFT code (150 atoms): 23 s on one H200.", "RPBE single point, with a search for lower electronic states, in the DFT code (150 atoms): 28 s on one H200.", "r²SCAN relaxations of forms, paths and saddles in the DFT code, 5 runs (107 to 108 atoms): 357 to 1,342 s each on 8 vCPUs (AMD EPYC 9755).", "PBEsol single point, with a search for lower electronic states, in the DFT code, 4 runs (107 to 108 atoms): 218 to 273 s each on 8 vCPUs (AMD EPYC, AMD EPYC 9755).", "RPBE single point, with a search for lower electronic states, in the DFT code, 4 runs (107 to 108 atoms): 253 to 452 s each on 8 vCPUs (AMD EPYC, AMD EPYC 9755)."]}